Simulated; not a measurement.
{"formula": "LaPdGa", "space_group": "Pnma", "property": "plasma frequency and Fermi velocity", "method": {"name": "r²SCAN", "program": "Our DFT code and BoltzTraP2 26.3.1", "known_error": "In our tests on 28 metals, its plasma frequencies missed the measured ones by 13% in the median and were mostly too high, most of all in the magnets Fe and FeSn, at 1.7 and 2.6 times the measured."}, "notes": ["BoltzTraP2 interpolated the bands from 6500 irreducible k-points. The sums over the Fermi surface are at 300 K, without spin–orbit coupling. The plasma frequency is Drude's, unscreened. All electrons are taken to have one mean free path λ, which isn't calculated. Correlations that make electrons heavier are left out."], "caution": "The crystal's structure or ground state is in some doubt; see the notes after the results.", "structure": {"cell": {"a": 7.289, "b": 4.642, "c": 7.707}, "sites": [["La", "4c", 0.0319, 0.25, 0.192], ["Pd", "4c", 0.2903, 0.25, 0.9023], ["Ga", "4c", 0.1638, 0.25, 0.5772]], "relaxed_in": "r²SCAN", "starting_structure": "a calculated one from the Open Quantum Materials Database"}, "values": {"plasma_frequency_eV": 2.69, "rms_fermi_velocity_1e5_m_per_s": 3.61, "resistivity_times_mean_free_path_1e-16_ohm_m2": 28.0, "lowest_plasma_frequency_eV": 2.43, "highest_plasma_frequency_eV": 2.93, "resistivity_times_mean_free_path_along_best_axis_1e-16_ohm_m2": 25.4, "resistivity_times_mean_free_path_along_worst_axis_1e-16_ohm_m2": 30.8}, "ground_state": {"method": "r²SCAN", "program": "our DFT code", "energy_above_hull_meV_per_atom": 0, "magnetic_order": "none"}, "notes_on_the_results": {"notes": ["The plasma frequency is 2.93 eV along b, 2.69 along a and 2.43 along c, with a root mean square of 2.69.", "The resistivity times λ is 25.4 × 10⁻¹⁶ Ω m² along b, 28.5 along a and 30.8 along c, with a harmonic mean of 28.0.", "The remaining notes are on the crystal's structure and ground state.", "Only estimates put some other structures of this formula higher, so one may still be lower. They rest partly on a stored DFT result in ABINIT's r²SCAN, shifted by a fit to the scale of our DFT code's r²SCAN, and partly on a structure that a learned potential relaxed, and DFT didn't."]}, "run_times": {"this_property": ["Our DFT code, r²SCAN single point with band energies, 17 runs (12 atoms, 200 k-points): from 9 s (bands at 63 k-points) to 55 s (bands at 1,197 k-points) on 16 vCPUs (AMD EPYC), summing to 9.8 min.", "BoltzTraP2, band interpolation and Boltzmann transport, 5 runs (12 atoms, 8 bands): from 3 s (63 irreducible k-points) to 35 s (2,394 irreducible k-points) on 4 vCPUs (AMD EPYC), summing to 52 s.", "BoltzTraP2, band interpolation and Boltzmann transport (12 atoms, 8 bands, 6,500 irreducible k-points): 3.3 min on 32 vCPUs (AMD EPYC).", "Together these used 4.4 vCPU-hours."]}}